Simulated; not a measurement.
{"formula": "SrGa7", "space_group": "C2/m", "property": "Bader charges", "method": {"name": "r²SCAN, with Bader's analysis of the density", "program": "our DFT code", "known_error": "In our tests on over 100 crystals, our DFT code's and VASP's mean charges of an element differed by 0.01 e in the median, and by about 0.3 e at most, in perchlorates, where our DFT code's match a calculation with all the electrons."}, "notes": ["Sites are numbered by element in the order of the structure's list, and are given only where an element's atoms differ by 0.05 e or more.", "A Bader charge is not an oxidation state: in a salt it's usually smaller, and in an alloy it also counts how the atoms share the space.", "Our own script averages the atoms' charges, and gives any maximum of the density on a bond between two like atoms of a non-metal or metalloid to those atoms.", "Electrons between the atoms, as in an electride, count as an atom's unless the density has a maximum there."], "values": {"mean_charges_e": {"Sr": 1.42, "Ga": -0.2}, "charges_of_unlike_sites_e": {"Ga1": -0.3, "Ga2": -0.17, "Ga3": -0.2}, "mean_basin_volumes_Å3": {"Sr": 20.9, "Ga": 21.1}}, "structure": {"cell": {"a": 10.751, "b": 6.846, "c": 4.982, "beta": 113.01}, "sites": [["Sr", "2a", 0, 0, 0], ["Ga", "2b", 0, 0.5, 0], ["Ga", "4i", 0.2566, 0, 0.7217], ["Ga", "8j", 0.1311, 0.3165, 0.6468]], "relaxed_in": "r²SCAN", "starting_structure": "a calculated one from the Alexandria database"}, "ground_state": {"method": "r²SCAN", "program": "our DFT code", "energy_above_hull_meV_per_atom": 135, "magnetic_order": "none"}, "run_times": {"this_property": ["Our DFT code, r²SCAN single point with Bader charges (8 atoms, 576 k-points): 20 s on 16 vCPUs (Intel Xeon)."]}}